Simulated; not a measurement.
{"formula": "La4N2Te2Se", "space_group": "C2/m", "property": "refractive index and optical absorption", "method": {"name": "r²SCAN+rVV10 by independent particles, moved to HSE06's gap, without excitons, local fields, phonons or spin–orbit coupling", "program": "dft", "known_error": "In our tests on 54 crystals with direct gaps over 1.2 eV, it missed the refractive index measured below the gap by 3% on average, while Abbe numbers were about a quarter too high, and absorption near the edge was often only half the measured."}, "notes": ["If p, d or f levels of Te form a band edge, spin–orbit coupling mixes them, which can brighten a weak or forbidden transition, though not one that parity forbids, and can shrink the spread between polarisations. r²SCAN+rVV10 misplaces the f levels of La, so the transitions from or to them are unreliable.", "The onsets share the error of HSE06's gap. In our tests on 150 semiconductors to which it gave 1 to 4 eV, HSE06 missed the measured gap by 0.3 eV on average, and was up to about 1 eV too narrow in ionic ones.", "The remaining notes are on the crystal's structure and ground state.", "Without spin–orbit coupling, a narrow gap in r²SCAN+rVV10 of a compound of Sb, Te, Hg or Tl can be too wide as well as too narrow."], "caution": "Some of these results are doubtful; see the notes after them.", "values": {"refractive_index_at_long_wavelengths": 2.75, "electronic_permittivity": 7.57, "refractive_index_at_589_nm": 2.88, "refractive_index_at_589_nm_by_polarisation": {"along b": 2.54, "at 4° from c": 2.98, "nearly perpendicular to the bc plane": 3.11}, "birefringence_at_long_wavelengths": 0.082, "birefringence_at_589_nm": 0.564, "abbe_number": null, "onset_of_direct_absorption_at_1_per_μm_eV": 1.62, "onset_above_band_gap_eV": 0.29, "onset_of_direct_absorption_at_10_per_μm_eV": 2.96, "direct_absorption_at_589_nm_per_μm": 5.3, "efficiency_of_an_ideal_solar_cell_0.5_μm_thick_by_direct_absorption_percent": 24.1}, "structure": {"cell": {"a": 16.084, "b": 4.196, "c": 7.754, "beta": 110.34}, "sites": [["La", "4i", 0.2117, 0, 0.155], ["La", "4i", 0.4591, 0, 0.2396], ["N", "4i", 0.3265, 0, 0.0234], ["Te", "4i", 0.1318, 0, 0.5354], ["Se", "2a", 0, 0, 0]], "relaxed_in": "r²SCAN+rVV10", "starting_structure": "a calculated one from the Alexandria database"}, "ground_state": {"method": "r²SCAN+rVV10", "program": "dft", "energy_above_hull_meV_per_atom": 5, "magnetic_order": "none"}, "notes_on_the_results": {"notes": ["Every transition is moved up by 0.37 eV, which makes the least direct gap 1.34 eV, as in HSE06. That is also its band gap.", "The transition across r²SCAN+rVV10's least direct gap, at Γ, is weak: its Kane energy 2|p|²/m is 0.07 eV, as a mean over polarisations. The first transition at that point whose mean Kane energy is 1 eV or more lies 1.95 eV higher.", "Some polarisation reaches 1 per μm at 1.60 eV, and at 1.85 eV all of them do, a spread of 0.25 eV. The first polarisation lies along b and the last at 39° from a, 90° apart.", "Up to 8 eV, the mean ε₂, smoothed, has peaks of 1.7 at 2.0 eV and 11 at 4.7 eV.", "Light of 589 nm lies above the direct gap, so the index there is the real part of a complex one, which we haven't tested and which can change fast with the wavelength. The mean index rises by 0.0181 from 656 to 486 nm, for an Abbe number of 104.3, which doesn't count, since the crystal absorbs at or near those wavelengths.", "Sunlight (AM1.5G) offers 35.1 mA/cm² above the band gap of 1.34 eV, of which a film 500 nm thick on a mirror, with no reflection at its front, absorbs 25.4. With only the radiative loss of a perfect absorber with that gap, a film's efficiency would be 24.1%.", "Spin–orbit coupling, which is left out, narrows the least direct gap by 0.13 eV, and may move the onsets by as much."]}, "run_times": {"this_property": ["HSE06 single point with band energies (9 atoms, 80 k-points, bands at 6 k-points): 44 s on 16 vCPUs (AMD EPYC).", "r²SCAN+rVV10 single point with independent-particle optics, 2 runs (9 atoms, 144 k-points): 44 s (1 k-point for the optics, 63 empty bands) and 13 min (93 empty bands) on 4 vCPUs (AMD EPYC).", "Together these used 66 vCPU-minutes."]}}